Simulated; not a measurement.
{"formula": "TlAsS2", "space_group": "P2_1/c", "property": "relaxed structure and ground state", "method": {"name": "AM05", "program": "VASP 6.6.1", "in_general": "The crystal is relaxed with density functional theory in VASP, a plane-wave PAW code, using AM05, a GGA functional, with spin. DFT starts from a learned potential's guess (PET-MAD or PET-OMat) where that lies near the starting structure, and from the starting structure too where the guess goes far. A few collinear magnetic orders are tried wherever a moment survives, and the relaxation keeps the starting symmetry unless such an order lowers it. All this is at 0 K, for perfectly ordered crystals, without zero-point energy, spin–orbit coupling, a Hubbard U or long-range dispersion forces. VASP gives the energies, forces and stresses, and our own optimiser moves the atoms and the cell, with the stress corrected for the finite cutoff.", "caveats": ["Spin–orbit coupling, which is left out, may narrow this gap. In our tests on 202 insulators with thallium, pooled over methods from PBE and r²SCAN to hybrids and G₀W₀, it took 0.15 eV off the gap in the median, and up to 1.0."]}, "values": {"volume_Å3_per_atom": 26.72, "density_g_per_cm3": 5.33, "band_gap_eV": 1.61, "least_direct_gap_eV": 1.68, "magnetic_order": "none"}, "structure": {"cell": {"a": 6.185, "b": 11.4, "c": 12.568, "beta": 105.16}, "sites": [["Tl", "4e", 0.1565, 0.1767, 0.0589], ["Tl", "4e", 0.2752, 0.5614, 0.8945], ["As", "4e", 0.2345, 0.6672, 0.1976], ["As", "4e", 0.4563, 0.0905, 0.8583], ["S", "4e", 0.1951, 0.5646, 0.6513], ["S", "4e", 0.267, 0.0366, 0.6801], ["S", "4e", 0.289, 0.6818, 0.3765], ["S", "4e", 0.4145, 0.2098, 0.326]], "relaxed_in": "AM05", "starting_structure": "a measured one from the Crystallography Open Database", "before_relaxation": {"space_group": "P2_1/c", "cell": {"a": 6.114, "b": 11.313, "c": 12.296, "beta": 104.21}, "sites": [["Tl", "4e", 0.1628, 0.1879, 0.0523], ["Tl", "4e", 0.2644, 0.5557, 0.8989], ["As", "4e", 0.227, 0.6649, 0.1948], ["As", "4e", 0.466, 0.0863, 0.8647], ["S", "4e", 0.188, 0.557, 0.651], ["S", "4e", 0.271, 0.039, 0.683], ["S", "4e", 0.285, 0.689, 0.378], ["S", "4e", 0.425, 0.212, 0.333]]}}, "measured": ["Measured at an unlisted temperature: a = 6.114 Å, b = 11.313 Å, c = 12.296 Å and β = 104.21° (Balić-Žunić et al., Neues Jahrbuch für Mineralogie, Abhandlungen 168, 213, 1995; COD 9011731). The relaxed volume is 3.7% larger. In the measured cell, the relaxed fractional coordinates put every atom within 0.16 Å of its measured place."], "notes_on_the_results": {"notes": ["Relaxed TlAsS₂: space group P2_1/c, 32 atoms in the primitive cell, 26.72 Å³ per atom, 5.33 g/cm³", "Neighbours: Tl1 has 5 S at 2.97 to 3.34 Å [1 more S at 3.59 Å]. Tl2 has 5 S at 2.94 to 3.38 Å and 1 Tl at 3.59 Å [1 more S at 3.77 Å]. As1 and As2 have 3 S at 2.19 to 2.35 Å [AsS₃ trigonal pyramid]. S1 and S3 have 1 As at 2.19 to 2.21 Å and 3 Tl at 2.94 to 3.31 Å. S2 and S4 have 2 As at 2.31 to 2.35 Å (99 to 102° apart) and 2 Tl at 3.22 to 3.38 Å. The shortest Tl–As distance is 3.63 Å.", "DFT ends in this structure both from the starting structure and from a learned potential's guess.", "Elemental S couldn't be calculated in AM05, so there is no formation energy.", "Magnetism: no moments survive from a start with parallel spins.", "Band gap (AM05): 1.61 eV, indirect, from a point near k = (0.46, 0.06, −0.36) to Γ. The least direct gap is 1.68 eV, at a point near k = (0.43, 0.11, 0.26). Spin–orbit coupling, which is left out, may narrow this gap. In our tests on 202 insulators with thallium, pooled over methods from PBE and r²SCAN to hybrids and G₀W₀, it took 0.15 eV off the gap in the median, and up to 1.0. Here k is in the reciprocal axes of the conventional cell."]}, "run_times": {"this_calculation": ["The learned potential PET-MAD, first guess at the structure, which DFT may not use (32 atoms): 12 s on 4 vCPUs (Intel Xeon).", "VASP, AM05 single point, 2 runs (32 atoms, 6 k-points, spin-polarised, light settings): 3.1 to 5.6 min each on 32 vCPUs (AMD EPYC).", "The learned potential PET-OMat, finite-difference Hessian to precondition DFT's relaxation, 3 runs (32 atoms): 13 to 17 s each on 4 vCPUs (Intel Xeon), summing to 46 s.", "VASP, AM05 relaxation, 3 runs (32 atoms): from 11 min (6 k-points, 5 steps) to 18 min (24 k-points, 3 steps) on 32 vCPUs (AMD EPYC), summing to 41 min.", "VASP, AM05 single point with band energies (32 atoms, 12 k-points, bands at 186 k-points): 53 min on 32 vCPUs (AMD EPYC).", "Together these used 55 vCPU-hours."]}}